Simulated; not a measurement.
{"formula": "CaSiTeO6", "space_group": "P-31c", "property": "refractive index and optical absorption", "method": {"name": "r²SCAN by independent particles, moved to HSE06's gap, without excitons, local fields, phonons or spin–orbit coupling", "program": "dft", "known_error": "In our tests on 54 crystals with direct gaps over 1.2 eV, it missed the refractive index measured below the gap by 3% on average, while Abbe numbers were about a quarter too high, and absorption near the edge was often only half the measured."}, "notes": ["If p, d or f levels of Te form a band edge, spin–orbit coupling mixes them, which can brighten a weak or forbidden transition, though not one that parity forbids.", "The remaining notes are on the crystal's structure and ground state.", "The gap in r²SCAN is typically 20 to 30% too narrow, by our tests."], "values": {"refractive_index_at_long_wavelengths": 1.78, "electronic_permittivity": 3.17, "refractive_index_at_589_nm": 1.8, "refractive_index_at_589_nm_by_polarisation": {"across c": 1.83, "along c": 1.75}, "birefringence_at_long_wavelengths": 0.074, "birefringence_at_589_nm": 0.079, "abbe_number": 55, "onset_of_direct_absorption_at_1_per_μm_eV": 5.85, "onset_above_band_gap_eV": 0.34, "onset_of_direct_absorption_at_10_per_μm_eV": 6.24, "direct_absorption_at_589_nm_per_μm": 0, "efficiency_of_an_ideal_solar_cell_0.5_μm_thick_by_direct_absorption_percent": 0.0}, "structure": {"cell": {"a": 4.922, "c": 10.139}, "sites": [["Ca", "2b", 0, 0, 0], ["Si", "2c", "1/3", "2/3", 0.25], ["Te", "2d", "2/3", "1/3", 0.25], ["O", "12i", 0.0193, 0.385, 0.1482]], "relaxed_in": "r²SCAN", "starting_structure": "a calculated one from the Alexandria database"}, "ground_state": {"method": "r²SCAN", "program": "dft", "energy_above_hull_meV_per_atom": 8, "magnetic_order": "none"}, "notes_on_the_results": {"notes": ["Every transition is moved up by 1.18 eV, which makes the least direct gap 5.64 eV, as in HSE06. The band gap in HSE06 is 5.51 eV, and without phonons nothing is absorbed between the two.", "The transition across r²SCAN's least direct gap, at Γ, is weak: its Kane energy 2|p|²/m is 0.03 eV, as a mean over polarisations (0.05 across c and 0.00 along c). That is summed over the 2 transitions within about 0.03 eV of the lowest. The first transition at that point whose mean Kane energy is 1 eV or more lies 0.35 eV higher.", "The polarisations' onsets lie close together: their spread, from where one reaches 1 per μm to where all do, is 0.02 eV.", "Up to 13 eV, the mean ε₂, smoothed by 0.1 eV, has peaks of 2.4 at 6.7 eV, 2.2 at 7.3 eV, 3.8 at 9.9 eV and 6.7 at 11.3 eV.", "The onsets share the error of HSE06's gap. In our tests on crystals other than halides to which it gave 4 to 6 eV, HSE06 missed 14 measured band gaps by 0.4 eV on average, nearly always too narrow, and 28 edges of absorption by as much, either way."]}, "run_times": {"this_property": ["HSE06 single point with band energies (18 atoms, 32 k-points, bands at 2 k-points): 19 s on 16 vCPUs (AMD EPYC).", "r²SCAN single point with independent-particle optics, 2 runs (18 atoms, 108 k-points): 17 s (1 k-point for the optics, 40 empty bands) and 13 min (59 empty bands, k·p interpolation between the k-points) on 4 vCPUs (AMD EPYC).", "Together these used 57 vCPU-minutes."]}}